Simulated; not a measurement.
{"formula": "SrMgPt4", "space_group": "F-43m", "property": "orbital make-up of the electronic states", "method": {"name": "r²SCAN, with Löwdin's projections of the states", "program": "our DFT code", "known_error": "In our tests on 61 crystals, our DFT code and VASP agreed within 0.05 eV on a centre and 1 point on a share nine times in ten, but another choice of orbitals often changes a share by 10 to 60% of itself, and typically moves a centre by 0.1 eV, or by 0.3 for an early metal's d and 0.7 for a metal's p."}, "notes": ["Our DFT code projects the states on free atoms' orbitals, made orthogonal by Löwdin's method, and our own script averages over energy, so counts and shares are approximate.", "A shell's centre is the mean energy of the middle 80% of its filled states, over all its element's atoms, and its marks are the means around their 10% and 90% points. Its count includes its share of the bonds, so a formally empty shell has one too.", "Energies are from the Fermi level, and states are counted down to −12 eV. A shell may have gaps between its marks, so its centre is a mean and needn't be a level. Weight in a distant band can pull a mark far out, and the centre too.", "Densities of states are of both spins, and are converged to about 5%, except beside narrow peaks and in dips. Those at the Fermi level are averaged over about 0.1 eV, so beside a steep edge they take in its tail.", "The rest of the states lies in shells that aren't named, such as most elements' outer s, or in no orbital, as between the atoms. Most metals' empty p shells aren't projected on, so their neighbours' counts and shares take in part of that weight.", "The empty d shell of Sr is projected on for the shares, and not for the counts.", "The d shell of Sr is wide enough to take in part of the neighbours' states, so its weight at the Fermi level can be too high.", "These states are calculated without spin–orbit coupling, which would split Pt 5d."], "structure": {"cell": {"a": 7.64}, "sites": [["Sr", "4a", 0, 0, 0], ["Mg", "4c", 0.25, 0.25, 0.25], ["Pt", "16e", 0.6244, 0.6244, 0.6244]], "relaxed_in": "r²SCAN", "starting_structure": "a calculated one from the Alexandria database"}, "values": {"filled_shells": {"Pt 5d": {"electrons_per_atom": 9.1, "centre_eV": -3.22, "lower_mark_eV": -5.4, "upper_mark_eV": -1.2}}, "states_at_the_fermi_level_per_eV_per_atom": 1.11, "mean_states_per_eV_per_atom_in_ranges_from_the_fermi_level": {"−1.5 to 0 eV": 0.65, "−0.3 to 0 eV": 0.7, "0 to 0.3 eV": 0.64, "0 to 1.5 eV": 0.41}, "shares_at_the_fermi_level_percent": {"Pt 5d": 57, "Sr 4d": 16, "the rest": 27}, "states_at_the_fermi_level_per_eV_per_atom_of_its_element": {"Sr 4d": 1.09, "Pt 5d": 0.95}}, "ground_state": {"method": "r²SCAN", "program": "our DFT code", "energy_above_hull_meV_per_atom": 86, "magnetic_order": "none"}, "notes_on_the_results": {"notes": ["Within 1.5 eV of the Fermi level the density of states, per eV and atom and averaged over about 0.1 eV, is highest (1.36) at the lower end of that range. Within 1.5 eV of the Fermi level it is lowest (0.23) at +0.90 eV."]}, "run_times": {"this_property": ["Our DFT code, r²SCAN single point with density of states, 2 runs (6 atoms, 8×8×8 k-mesh, 15×15×15 k-mesh for the density of states): 36 to 42 s each on 4 vCPUs (Intel Xeon).", "Of these, the runs added for the analysis of the shells (methods run: r²SCAN) used 2.4 vCPU-minutes.", "Of these, the runs added for the analysis of the Fermi level (methods run: r²SCAN) used 2.8 vCPU-minutes.", "A calculation may also rest on runs that weren't added for it."]}}